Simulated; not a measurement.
{"formula": "Ba2Cu2Cd2S5", "space_group": "C2/m", "property": "point defect", "of": {"defect": "Li on Cd's site"}, "method": {"name": "HSE06 supercell at one k-point, with the atoms held where r²SCAN left them after a search in PBEsol, and corrected for its size", "program": "VASP 6.6.1, with our DFT code for the band gap and the permittivities, and pydefect 0.10.1 for the correction", "known_error": "Only two deep acceptors' levels were checked, which were 0.06 and 0.13 eV deeper than measured; it binds localised holes less deeply than our study in r²SCAN, by up to 2 eV in the widest gaps."}, "notes": ["Charges from +1 to −1 were calculated, in a supercell of 55 atoms whose images lie 10.1 Å apart. There, at one mean-value k-point, away from Γ, VASP relaxed ten defect structures with PBEsol, and then, with r²SCAN, the best at each charge that the defect held. A relaxation stops, often at its first step in the second functional, once it is predicted to gain under 4 meV more in the first or 8 meV in the second, and that gain is counted. One that runs out of steps may have up to 50 meV left. The size correction (after Kumagai and Oba) uses a static permittivity of 11.6 to 19.9 by axis.", "Only the nearest neighbours are listed, so longer bonds may be left out.", "The remaining notes are on the crystal's structure and ground state.", "r²SCAN puts Cu's and Ag's filled d levels too high, so such a compound's gap is typically 0.6 to 1.1 eV too narrow, and can close."], "caution": "Some of these results are doubtful; see the notes after them.", "values": {"host_band_gap_eV": 2.19, "stable_charges": [0, -1], "further_charges_may_be_stable": true, "transition_levels": [{"charges": "0/-1", "above_valence_band_eV": null, "below_conduction_band_eV": null}]}, "structure": {"cell": {"a": 14.717, "b": 4.102, "c": 9.204, "beta": 113.58}, "sites": [["Ba", "4i", 0.3298, 0, 0.8038], ["Cu", "4i", 0.3759, 0, 0.4533], ["Cd", "4i", 0.0503, 0, 0.7572], ["S", "2a", 0, 0, 0], ["S", "4i", 0.1285, 0, 0.4409], ["S", "4i", 0.3369, 0, 0.1852]], "relaxed_in": "r²SCAN", "starting_structure": "a calculated one from the Open Quantum Materials Database"}, "ground_state": {"method": "r²SCAN", "program": "our DFT code", "energy_above_hull_meV_per_atom": 9, "magnetic_order": "none"}, "notes_on_the_results": {"notes": ["VASP then ran HSE06 on three of the defect's structures and on the perfect cell, with the atoms held. Those are the states that were stable in r²SCAN or might become so, and the hybrid hasn't tested any other charge. The valence-band top is the perfect cell's highest level, moved by r²SCAN's step from its k-point to the true top, and the gap of 2.2 eV is HSE06's by our DFT code.", "As the Fermi level rises through the gap, the defect's charge goes from 0 to −1. (0/−1) isn't settled: at a charge of 0, the study in r²SCAN, with self-interaction taken out, traps its hole, and the hybrid binds it less than that study does, and by under 0.6 eV if at all, on a structure from that study. Whatever that state's energy, the charges +1 and −1 cross 0.01 eV above the valence-band top and 2.19 eV below the conduction-band bottom, so the acceptor level is at least that deep. It isn't known whether the defect can turn positive.", "Counting from the valence-band top, the study from r²SCAN's energies, in the same gap, has (0/−1) at 0.31 eV. That study's energy at a charge of 0 isn't plain r²SCAN's, whose self-interaction tends to spread a carrier. The trapped hole's energy is taken from its orbital, as calculated in the same structure without that carrier.", "At a charge of −1, it has 4 S at 2.51 to 2.54 Å, where Cd had 4 S at 2.53 to 2.62 Å.", "With self-interaction taken out, the study in r²SCAN traps a hole 0.31 eV from the valence-band top, at a charge of 0. Methods can differ by half an eV or more on such a carrier, even on one structure.", "These further numbers aren't settled. A state at a charge of 0 isn't counted, since a carrier is bound less than in r²SCAN with its self-interaction taken out. If it is counted, then by HSE06's own states, at +1, 0 and −1, (0/−1) lies 0.16 eV above the valence-band top.", "No starting structure put a second hole into the first one's distortion, so a state with two may lie lower than any here, which would deepen its level or add one."]}, "run_times": {"this_property": ["Our DFT code, r²SCAN single point (11 atoms, 36 k-points): 12 s on 4 vCPUs (Intel Xeon).", "Our DFT code, HSE06 single point with band energies (11 atoms, 60 k-points, bands at 5 k-points): 3.1 min on 16 vCPUs (Intel Xeon).", "Our DFT code, r²SCAN single point with band energies (11 atoms, 108 k-points, bands at 4 k-points): 21 s on 4 vCPUs (Intel Xeon).", "Our DFT code, r²SCAN DFPT Γ-point phonons, permittivity and Born charges with their ground state (11 atoms, 108 k-points, further k-points of its own for the field's response): 80 s on 16 vCPUs (AMD EPYC).", "pydefect, finite-size charge corrections, 18 runs: 2 to 4 s each on 4 vCPUs, summing to 39 s.", "Its runs, timed or not, include those on the perfect crystal, and the semilocal search for the defect's structures."]}}